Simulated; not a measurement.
{"formula": "Rb3LiPu2S6", "space_group": "C2/m", "property": "Bader charges", "method": {"name": "r²SCAN+rVV10, with Bader's analysis of the density", "program": "our DFT code", "known_error": "In our tests on over 100 crystals, our DFT code's and VASP's mean charges of an element differed by 0.01 e in the median, and by about 0.3 e at most, in perchlorates, where our DFT code's match a calculation with all the electrons."}, "notes": ["A Bader charge is not an oxidation state: in a salt it's usually smaller, and in an alloy it also counts how the atoms share the space.", "Our own script averages the atoms' charges, and gives any maximum of the density on a bond between two like atoms of a non-metal or metalloid to those atoms.", "The values leave out spin–orbit coupling.", "The remaining notes are on the crystal's structure and ground state.", "A partly filled 5f shell has several states in r²SCAN, and a calculation can end in one that is up to 0.1 eV per atom above the lowest, with another gap and another ranking of the magnetic orders.", "r²SCAN puts the filled 5f levels of plutonium too high and the empty ones too low, so the real gap may be much wider than r²SCAN's.", "r²SCAN+rVV10 can choose the wrong magnetic order, or give one to a crystal that really has none."], "caution": "The crystal's structure or ground state is in some doubt; see the notes after the results.", "values": {"mean_charges_e": {"Rb": 0.8, "Li": 0.92, "Pu": 1.98, "S": -1.21}, "mean_basin_volumes_Å3": {"Rb": 27.2, "Li": 4.3, "Pu": 18.9, "S": 33.0}}, "structure": {"cell": {"a": 6.961, "b": 12.272, "c": 7.889, "beta": 107.33}, "sites": [["Rb", "2a", 0, 0, 0], ["Rb", "4g", 0, 0.343, 0], ["Li", "2d", 0, 0.5, 0.5], ["Pu", "4h", 0, 0.1669, 0.5], ["S", "4i", 0.2164, 0, 0.6861], ["S", "8j", 0.239, 0.3241, 0.6938]], "relaxed_in": "r²SCAN+rVV10", "starting_structure": "a calculated one from the Alexandria database"}, "ground_state": {"method": "r²SCAN+rVV10", "program": "our DFT code", "energy_above_hull_meV_per_atom": 17, "magnetic_order": "ferromagnetic", "kind_of_order_is_decided_in_this_method": false}, "notes_on_the_results": {"notes": ["The remaining notes are on the crystal's structure and ground state.", "The ground state's moments on plutonium are the spins alone, without the orbital moments that spin–orbit coupling brings. The real moments on plutonium, and their order, may be quite different, or they may vanish.", "The magnetic order is undecided, since the lowest states are too close to rank with confidence."]}, "run_times": {"this_property": ["Our DFT code, r²SCAN+rVV10 single point with Bader charges (12 atoms, 160 k-points, spin-polarised): 1.9 min on 16 vCPUs (Intel Xeon)."]}}